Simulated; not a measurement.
{"formula": "Dy2Co2Al", "space_group": "Immm", "property": "altermagnetism and spin splitting", "method": {"name": "r²SCAN", "program": "our DFT code", "known_error": "Its classing of a given order agreed with a second analysis for all 137 antiferromagnets in our tests, so it is as sure as the calculated order and structure."}, "notes": ["The class leaves out the moments of the 4f electrons that are held in the core, and so holds only while those have no order of their own.", "The remaining notes are on the crystal's structure and ground state.", "Dy is calculated as trivalent, with its 4f electrons held in the core, so their moment and levels are left out. Its PAW file is pslibrary's, regenerated with an added f projector that was set by agreement with VASP.", "r²SCAN puts the magnetic metals Cr, Fe and Co too low in energy beside many of their compounds, so one that has been made can seem unstable, most of all where that element is among its competing phases.", "r²SCAN can give a metal moments that are too large, or that the real one lacks, and can choose the wrong order."], "caution": "The crystal's structure or ground state is in some doubt; see the notes after the results.", "structure": {"cell": {"a": 4.111, "b": 5.319, "c": 8.46}, "sites": [["Dy", "4i", 0, 0, 0.2949], ["Co", "4g", 0, 0.2868, 0], ["Al", "2b", 0, 0.5, 0.5]], "relaxed_in": "r²SCAN", "starting_structure": "a calculated one from the Materials Project"}, "values": {"is_altermagnet_without_4f_moments": false, "largest_spin_moment_within_a_sphere_without_4f_moments_μB": 1.15}, "ground_state": {"method": "r²SCAN", "program": "our DFT code", "energy_above_hull_meV_per_atom": 6, "magnetic_order_without_4f_moments": "antiferromagnetic"}, "notes_on_the_results": {"notes": ["In the calculated order, spins are parallel out to 2.27 Å, and opposed in all of the Co–Co pairs at 3.05 Å and in all at 4.11 Å. The real crystal's pattern can be another.", "It isn't an altermagnet, since a translation takes one spin's atoms to the other's, which makes the two spins' bands the same at every k-point. None of the orders that were searched is one.", "The remaining notes are on the crystal's structure and ground state.", "In its magnetic order, a distortion strains the crystal by up to 0.3% and shifts atoms by up to 0.02 Å, which is averaged out in the structure that is given."]}}